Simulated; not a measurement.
{"formula": "CsLiSO4", "space_group": "Pnma", "property": "the elastic constants, and the bulk, shear and Young's moduli", "method": {"name": "small strains, starting from the crystal as relaxed in r²SCAN", "program": "our DFT code", "run_in": "r²SCAN", "as_run": ["Our DFT code strained the relaxed crystal, in r²SCAN."], "in_general": "The cell is strained slightly along each independent direction, its atoms are relaxed, and the elastic constants are read from the stresses, in the ground state's own method and magnetic order. The moduli are Hill's means for a dense polycrystal at 0 K. They say how a perfect crystal gives at first, and nothing of when it yields or breaks. Our DFT code, VASP or ABINIT gives the forces and stresses, and our own scripts fit the constants to them. Outside our DFT code they also relax the atoms, and they correct VASP's stress for its cutoff."}, "notes": ["Our DFT code strained the relaxed crystal, in r²SCAN."], "caution": "Some of these results are doubtful; see the notes after them.", "structure": {"cell": {"a": 8.661, "b": 5.458, "c": 9.562}, "sites": [["Cs", "4c", 0.0034, 0.25, 0.2186], ["Li", "4c", 0.3203, 0.25, 0.9172], ["S", "4c", 0.209, 0.25, 0.5798], ["O", "4c", 0.039, 0.25, 0.5779], ["O", "4c", 0.2647, 0.25, 0.7257], ["O", "8d", 0.2315, 0.5292, 0.0072]], "relaxed_in": "r²SCAN", "starting_structure": "a measured one from the Crystallography Open Database"}, "values": {"bulk_modulus_in_GPa": null, "shear_modulus_in_GPa": null, "Young's_modulus_in_GPa": null}, "notes_on_the_results": {"notes": ["Stiffness: a strain of about 1% moves atoms by up to 0.29 Å, too far for the stresses to be taken as linear in it, so there are no reliable elastic constants. The crystal is very soft along that motion, or unstable. Atoms of the site O2 move furthest, one of them roughly along b, under the strain ε₁ = +1%, ε₄ = +1.5% (x along a and y in the plane of a and b).", "A linear fit to the stresses all the same gives, in GPa, C₁₁ = 30.4, C₁₂ = 16.7, C₁₃ = 22.7, C₂₂ = 68.9, C₂₃ = 30.6, C₃₃ = 72.8, C₄₄ = 12.0, C₅₅ = 16.3, C₆₆ = 11.6 (atoms relaxed under strains of about 1%, x along a and y in the plane of a and b). Hill's mean of those gives a bulk modulus of 31.0 GPa and a shear modulus of 14.1 GPa. These numbers may be far off, and don't count as results."]}, "run_times": {"this_calculation": ["Our DFT code, r²SCAN relaxation in a fixed cell for the elastic constants, 6 runs (28 atoms, 54 k-points): from 51 s (8 steps) to 3.9 min (13 steps) on 16 vCPUs, summing to 14 min."]}}